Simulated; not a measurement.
{"formula": "BaCa2Si6", "space_group": "Immm", "property": "Bader charges", "method": {"name": "r²SCAN, with Bader's analysis of the density", "program": "our DFT code", "known_error": "In our tests on over 100 crystals, our DFT code's and VASP's mean charges of an element differed by 0.01 e in the median, and by about 0.3 e at most, in perchlorates, where our DFT code's match a calculation with all the electrons."}, "notes": ["A Bader charge is not an oxidation state: in a salt it's usually smaller, and in an alloy it also counts how the atoms share the space.", "Our own script averages the atoms' charges, and gives any maximum of the density on a bond between two like atoms of a non-metal or metalloid to those atoms.", "Electrons between the atoms, as in an electride, count as an atom's unless the density has a maximum there."], "values": {"mean_charges_e": {"Ba": 1.34, "Ca": 1.3, "Si": -0.66}, "mean_basin_volumes_Å3": {"Ba": 30.3, "Ca": 13.4, "Si": 25.6}}, "structure": {"cell": {"a": 4.205, "b": 9.28, "c": 10.816}, "sites": [["Ba", "2a", 0, 0, 0], ["Ca", "4j", 0.5, 0, 0.3413], ["Si", "4h", 0, 0.1353, 0.5], ["Si", "8l", 0, 0.2559, 0.3138]], "relaxed_in": "r²SCAN", "starting_structure": "a calculated one from the Alexandria database"}, "ground_state": {"method": "r²SCAN", "program": "our DFT code", "energy_above_hull_meV_per_atom": 109, "magnetic_order": "none"}, "run_times": {"this_property": ["Our DFT code, r²SCAN single point with Bader charges (9 atoms, 432 k-points): 18 s on 4 vCPUs (AMD EPYC)."]}}